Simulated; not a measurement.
{"material": "Cu₃Au(111) on Pb-ended PbTiO₃(100) (tetragonal perovskite structure)", "family": "metal films on oxides and halides", "design": {"metal": "Cu3Au(111)", "substrate": "PbTiO3(100):Pb"}, "interface": "Cu₃Au(111) on Pb-ended PbTiO₃(100) (tetragonal perovskite structure)", "metal_structure": "L1₂", "model": "A clean film on a clean face, at 0 K. It is strained to a common cell with at least six of its atoms to a layer, and never to a smaller one or a multiple of that, even where the two lattices match, so it usually meets the face at many different sites. The work of adhesion is the work to part them, or twice the metal's surface energy if that is less. The contact angle follows from it by the Young–Dupré equation.", "method": "r²SCAN+rVV10 with PAW at 450 eV, in the DFT code. The learned potential PET-MAD searched for the face's reconstruction and the film's placing, and DFT relaxed the lowest that it found, with the ceramic's lower half held and the film's outer layers rigid. There is no dipole correction. Each material's crystal and surface energy, and an insulator's band edges, were calculated once beforehand, and aren't among this design's timed runs.", "check_against_measurements": {"summary": "The work of adhesion was compared with published wetting, mostly read at second hand (Harding 1970, Ogino 1973, Li 1992, Gladkikh 2015, and others). Nearly all is of liquid drops, whose works were divided by 0.78, the median ratio of the liquids' measured tensions to the calculated surface energies. On 46 pairs, changes were 0.73 J/m² off, against 0.84 for predicting none, but changes of substrate alone were no better than predicting none, and Fe, Co and Ni on silica came out about 1 J/m² too low. So the least change is supported only for a change of metal. A single contact angle, fitted to all pairs, does better, at 0.60. Pairs that reacted in the laboratory were left out, though some are allowed here, such as Ti on MgO. The angle was not scored, and the height and the barrier are unchecked. Three pairs that were found later, on Y₂O₃ and BaTiO₃, were missed by 0.4 to 0.6 J/m², and leave those figures nearly as they are. Only 16 of the listed crystals were compared, so the rest are unchecked, as are films of Sb, Bi and compounds.", "properties": {"work of adhesion": {"bar": "missed, with an error in a change of 0.73 J/m² where at most 0.45 was allowed, and 73% of signs right where 80% were needed", "least_change_taken_as_resolved": "0.8 J/m²"}}, "failed": {"a work of adhesion's change between two substrates": "an error in a change of 0.68 J/m², against a bar of 0.45 and 0.60 for predicting no change"}}, "known_limit": "The work to part is the strained film's, while the metal's surface energy is the unstrained one. The contact angle, the cap on the work of adhesion and any interface energy therefore mix the two, and may be biased where the strain changes the film's area by over 5%, as it does in this cell. The size of that bias wasn't calculated.", "warnings": ["This face's ending names its highest atoms, or an ionic crystal's highest cation, which needn't make up its whole outer plane.", "To fit the cell, the film is strained by over 7% in one direction, far more than a thick film would hold. The work to part is that strained film's, while the metal's surface energy, which sets the contact angle and caps the work of adhesion, is the unstrained one.", "There is no Hubbard U, and no spin unless the metal is a magnet, so electrons that pass to the oxide's cations are poorly described.", "There is no spin–orbit coupling, which weakens the bonds of metallic bismuth, and lowers the conduction edge of a compound of lead or bismuth.", "The film is perfectly ordered, and none of its elements is let gather at a face. Its contact angle is only formal."], "work_of_adhesion_J_per_m2": 0.82, "work_to_part_J_per_m2": 0.82, "work_to_part_before_sides_relax_J_per_m2": 1.13, "work_to_part_by_PET_MAD_J_per_m2": 0.43, "given_back_as_sides_relax_J_per_m2": {"film": 0.22, "ceramic": 0.1}, "contact_angle_degrees": 120, "metal_surface_energy_J_per_m2": 1.63, "ceramic_surface_energy_mean_of_both_faces_J_per_m2": 1.07, "first_layer_above_highest_ceramic_atom_angstrom": 2.54, "first_layer_to_nearest_ceramic_atom": {"Au–Ti": {"least_angstrom": 5.07, "mean_angstrom": 5.17, "film_atoms": 3, "film_atoms_near_the_least": 3, "near_means_within_angstrom": 0.35}, "Au–O": {"least_angstrom": 3.35, "mean_angstrom": 3.47, "film_atoms": 3, "film_atoms_near_the_least": 3, "near_means_within_angstrom": 0.35}, "Au–Pb": {"least_angstrom": 2.96, "mean_angstrom": 3.11, "film_atoms": 3, "film_atoms_near_the_least": 2, "near_means_within_angstrom": 0.35}, "Cu–Ti": {"least_angstrom": 3.86, "mean_angstrom": 4.62, "film_atoms": 9, "film_atoms_near_the_least": 2, "near_means_within_angstrom": 0.35}, "Cu–O": {"least_angstrom": 1.98, "mean_angstrom": 2.88, "film_atoms": 9, "film_atoms_near_the_least": 2, "near_means_within_angstrom": 0.35}, "Cu–Pb": {"least_angstrom": 3.02, "mean_angstrom": 3.23, "film_atoms": 9, "film_atoms_near_the_least": 7, "near_means_within_angstrom": 0.35}}, "in_the_top_angstrom_of_a_cell_of_the_bare_face": "1 Pb and 1 O", "area_angstrom2": 65.3, "film_principal_strains": [-0.017, -0.0738], "angle_as_laid_between_film_shortest_in_plane_bond_and_face_shortest_repeat_degrees": 0.0, "k_mesh": [4, 3, 1], "electron_barrier_with_HSE06_edges_eV": 1.38, "ceramic_HSE06_gap_on_its_mesh_eV": 2.93, "barrier_range_over_the_middle_atoms_eV": 0.13, "barrier_definition": "The bulk's HSE06 conduction edge, lined up on the electrostatic potential at the slab's middle atoms, less the slab's r²SCAN+rVV10 Fermi level. The range is the span of those atoms' line-ups. That span is between single sites of a thin, relaxed slab, and isn't the mean's error. In 173 test designs the innermost atoms alone moved the mean by at most about 0.25 eV.", "bulk_HSE06_and_r2SCAN_edges_seconds_on_16_CPUs": 9, "crystals": ["PbTiO₃ is indexed in P4mm, with a = 3.874 Å, c = 4.215 Å, as DFT relaxed it. It started from the Crystallography Open Database's entry 2107521, which PET-MAD relaxed first.", "Cu₃Au is indexed in Pm-3m, with a = 3.716 Å, as DFT relaxed it. It started from the Crystallography Open Database's entry 9013496, which PET-MAD relaxed first."], "structure_relaxed_by_PET_MAD": {"cell_angstrom": [[0.0, 8.43, 0.0], [-7.749, -4.215, 0.0], [0.0, 0.0, 30.295]], "elements": ["Ti", "Ti", "Ti", "Ti", "O", "O", "O", "O", "O", "O", "O", "O", "Pb", "Pb", "Pb", "Pb", "O", "O", "O", "O", "Ti", "Ti", "Ti", "Ti", "O", "O", "O", "O", "O", "O", "O", "O", "Pb", "Pb", "Pb", "Pb", "O", "O", "O", "O", "Ti", "Ti", "Ti", "Ti", "O", "O", "O", "O", "O", "O", "O", "O", "Pb", "Pb", "Pb", "Pb", "O", "O", "O", "O", "Cu", "Cu", "Cu", "Cu", "Cu", "Cu", "Cu", "Cu", "Cu", "Au", "Au", "Au", "Cu", "Cu", "Cu", "Cu", "Cu", "Cu", "Cu", "Cu", "Cu", "Au", "Au", "Au", "Cu", "Cu", "Cu", "Cu", "Cu", "Cu", "Cu", "Cu", "Cu", "Au", "Au", "Au", "Cu", "Cu", "Cu", "Cu", "Cu", "Cu", "Cu", "Cu", "Cu", "Au", "Au", "Au"], "positions_angstrom": [[-1.937, 1.942, 5.698], [-1.937, 6.157, 5.698], [-5.812, -2.273, 5.698], [-5.812, 1.942, 5.698], [-1.938, 3.693, 5.649], [-1.938, -0.522, 5.649], [-5.812, -0.522, 5.649], [-5.812, 3.693, 5.649], [-3.875, 1.622, 5.5], [-3.875, 5.837, 5.5], [-0.0, 1.622, 5.5], [-0.0, 5.837, 5.5], [-3.874, -0.057, 7.38], [-3.874, 4.158, 7.38], [0.0, 8.373, 7.38], [0.0, 4.158, 7.38], [-1.938, 1.634, 7.504], [-1.938, 5.849, 7.504], [-5.812, -2.581, 7.504], [-5.812, 1.634, 7.504], [-1.937, 1.966, 9.474], [-1.937, 6.181, 9.474], [-5.812, -2.249, 9.474], [-5.812, 1.966, 9.474], [-1.937, 3.73, 9.474], [-1.937, -0.485, 9.474], [-5.812, -0.485, 9.474], [-5.812, 3.73, 9.474], [-3.874, 1.606, 9.474], [-3.874, 5.821, 9.474], [0.0, 1.606, 9.474], [0.0, 5.821, 9.474], [-3.874, 0.043, 11.382], [-3.862, 4.254, 11.384], [-0.006, 0.039, 11.381], [-0.002, 4.26, 11.385], [-1.936, 1.614, 11.397], [-1.939, 5.827, 11.4], [-5.81, -2.628, 11.382], [-5.812, 1.603, 11.388], [-1.933, 1.981, 13.403], [-1.935, 6.199, 13.406], [-5.81, -2.238, 13.366], [-5.808, 1.977, 13.385], [-1.932, 3.746, 13.407], [-1.938, -0.466, 13.407], [-5.807, -0.463, 13.341], [-5.809, 3.751, 13.39], [-3.862, 1.611, 13.354], [-3.862, 5.82, 13.353], [-7.754, -2.612, 13.348], [-7.758, 1.613, 13.352], [-3.919, 0.087, 15.239], [-3.926, 4.338, 15.276], [0.062, 0.11, 15.27], [0.052, 4.301, 15.236], [-1.925, 1.604, 15.31], [-1.942, 5.824, 15.318], [-5.812, -2.619, 15.216], [-5.813, 1.553, 15.229], [-9.668, 6.232, 17.267], [-12.204, 2.008, 18.059], [-7.06, 1.967, 18.034], [-10.911, -0.188, 18.335], [-5.75, 8.279, 18.352], [-8.335, 4.023, 18.324], [-12.184, -2.244, 18.06], [-7.042, 6.218, 18.023], [-9.604, 1.999, 17.285], [-8.404, -0.131, 18.22], [-10.841, 4.092, 18.217], [-5.749, 4.094, 18.138], [-7.075, 7.983, 20.51], [-9.647, 3.779, 20.54], [-12.23, -0.438, 20.494], [-8.34, 1.702, 20.21], [-10.908, 5.912, 20.243], [-5.752, 5.901, 20.286], [-9.595, -0.436, 20.546], [-12.174, 3.766, 20.503], [-7.022, 3.776, 20.494], [-5.751, 1.644, 20.369], [-8.354, 5.867, 20.262], [-10.89, 1.65, 20.285], [-9.624, 0.941, 22.65], [-12.207, 5.156, 22.65], [-7.041, 5.156, 22.65], [-8.333, 7.264, 22.65], [-10.916, 3.049, 22.65], [-5.75, 3.049, 22.65], [-7.041, 0.941, 22.65], [-9.624, 5.156, 22.65], [-12.207, 0.941, 22.65], [-10.916, -1.166, 22.65], [-5.75, 7.264, 22.65], [-8.333, 3.049, 22.65], [-9.624, 6.561, 24.795], [-12.207, 2.346, 24.795], [-7.041, 2.346, 24.795], [-10.916, 0.239, 24.795], [-5.75, 8.669, 24.795], [-8.333, 4.454, 24.795], [-12.207, -1.869, 24.795], [-7.041, 6.561, 24.795], [-9.624, 2.346, 24.795], [-8.333, 0.239, 24.795], [-10.916, 4.454, 24.795], [-5.75, 4.454, 24.795]]}, "structure_relaxed_by_DFT": {"cell_angstrom": [[0.0, 8.43, 0.0], [-7.749, -4.215, 0.0], [0.0, 0.0, 30.295]], "elements": ["Ti", "Ti", "Ti", "Ti", "O", "O", "O", "O", "O", "O", "O", "O", "Pb", "Pb", "Pb", "Pb", "O", "O", "O", "O", "Ti", "Ti", "Ti", "Ti", "O", "O", "O", "O", "O", "O", "O", "O", "Pb", "Pb", "Pb", "Pb", "O", "O", "O", "O", "Ti", "Ti", "Ti", "Ti", "O", "O", "O", "O", "O", "O", "O", "O", "Pb", "Pb", "Pb", "Pb", "O", "O", "O", "O", "Cu", "Cu", "Cu", "Cu", "Cu", "Cu", "Cu", "Cu", "Cu", "Au", "Au", "Au", "Cu", "Cu", "Cu", "Cu", "Cu", "Cu", "Cu", "Cu", "Cu", "Au", "Au", "Au", "Cu", "Cu", "Cu", "Cu", "Cu", "Cu", "Cu", "Cu", "Cu", "Au", "Au", "Au", "Cu", "Cu", "Cu", "Cu", "Cu", "Cu", "Cu", "Cu", "Cu", "Au", "Au", "Au"], "positions_angstrom": [[-1.937, 1.942, 5.698], [-1.937, 6.157, 5.698], [-5.812, -2.273, 5.698], [-5.812, 1.942, 5.698], [-1.938, 3.693, 5.649], [-1.938, -0.522, 5.649], [-5.812, -0.522, 5.649], [-5.812, 3.693, 5.649], [-3.875, 1.622, 5.5], [-3.875, 5.837, 5.5], [-0.0, 1.622, 5.5], [-0.0, 5.837, 5.5], [-3.874, -0.057, 7.38], [-3.874, 4.158, 7.38], [0.0, 8.373, 7.38], [0.0, 4.158, 7.38], [-1.938, 1.634, 7.504], [-1.938, 5.849, 7.504], [-5.812, -2.581, 7.504], [-5.812, 1.634, 7.504], [-1.937, 1.966, 9.474], [-1.937, 6.181, 9.474], [-5.812, -2.249, 9.474], [-5.812, 1.966, 9.474], [-1.937, 3.73, 9.474], [-1.937, -0.485, 9.474], [-5.812, -0.485, 9.474], [-5.812, 3.73, 9.474], [-3.874, 1.606, 9.474], [-3.874, 5.821, 9.474], [0.0, 1.606, 9.474], [0.0, 5.821, 9.474], [-3.881, 0.021, 11.348], [-3.873, 4.23, 11.352], [-0.007, 0.015, 11.35], [-0.004, 4.237, 11.346], [-1.944, 1.603, 11.386], [-1.945, 5.819, 11.386], [-5.814, -2.632, 11.374], [-5.814, 1.605, 11.382], [-1.946, 1.955, 13.363], [-1.947, 6.174, 13.364], [-5.818, -2.262, 13.345], [-5.821, 1.952, 13.368], [-1.941, 3.728, 13.352], [-1.952, -0.483, 13.359], [-5.818, -0.477, 13.318], [-5.821, 3.735, 13.379], [-3.881, 1.611, 13.327], [-3.881, 5.814, 13.318], [-7.759, -2.616, 13.309], [-7.762, 1.612, 13.31], [-3.923, 0.022, 15.154], [-3.929, 4.273, 15.206], [0.036, 0.038, 15.186], [0.021, 4.205, 15.118], [-1.929, 1.575, 15.265], [-1.953, 5.784, 15.263], [-5.832, -2.629, 15.212], [-5.84, 1.523, 15.233], [-9.631, 6.086, 17.222], [-12.212, 1.879, 17.734], [-6.988, 1.838, 17.576], [-10.9, -0.292, 18.161], [-5.74, 8.152, 18.218], [-8.316, 3.895, 18.124], [-12.191, -2.36, 17.728], [-6.993, 6.094, 17.634], [-9.611, 1.864, 17.221], [-8.352, -0.243, 18.006], [-10.864, 3.974, 18.03], [-5.74, 3.974, 18.019], [-7.108, 8.045, 20.317], [-9.648, 3.833, 20.318], [-12.241, -0.383, 20.302], [-8.349, 1.79, 19.75], [-10.916, 5.982, 19.914], [-5.762, 5.978, 19.987], [-9.588, -0.381, 20.315], [-12.162, 3.832, 20.308], [-7.03, 3.841, 20.302], [-5.773, 1.693, 20.067], [-8.363, 5.912, 19.9], [-10.897, 1.693, 20.006], [-9.621, 0.98, 22.391], [-12.204, 5.195, 22.391], [-7.038, 5.195, 22.391], [-8.33, 7.303, 22.391], [-10.912, 3.088, 22.391], [-5.747, 3.088, 22.391], [-7.038, 0.98, 22.391], [-9.621, 5.195, 22.391], [-12.204, 0.98, 22.391], [-10.912, -1.127, 22.392], [-5.747, 7.303, 22.392], [-8.33, 3.088, 22.392], [-9.621, 6.6, 24.537], [-12.204, 2.385, 24.537], [-7.038, 2.385, 24.537], [-10.912, 0.278, 24.537], [-5.747, 8.708, 24.537], [-8.33, 4.493, 24.537], [-12.204, -1.83, 24.537], [-7.038, 6.6, 24.537], [-9.621, 2.385, 24.537], [-8.33, 0.278, 24.537], [-10.912, 4.493, 24.537], [-5.747, 4.493, 24.537]]}, "run_times": ["search of a film's placings with PET-MAD (108 atoms): 89 s on 16 vCPUs (AMD EPYC).", "r²SCAN+rVV10 relaxation of a slab, 5 runs (48 to 108 atoms): 69 to 906 s each on 16 vCPUs (AMD EPYC, Intel Xeon).", "r²SCAN+rVV10 levels of a slab (108 atoms): 124 s on 16 vCPUs (AMD EPYC)."]}